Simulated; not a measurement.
{"formula": "MnCo2As", "space_group": "Fm-3m", "property": "magnetic moments under pressure", "method": {"name": "r²SCAN, from cells of slightly less and more volume with the shape and atoms relaxed, at 0 K", "program": "dft", "known_error": "In our tests of r²SCAN on three strongly magnetic metals, the net moment's fall with pressure was within 12% of the measured one in two of them, but three times too small in YFe₂, and in 29 crystals whose d ln m/d ln V was 1 or more, another meta-GGA found no magnetic order in half, and typically differed by a factor of two in the rest."}, "notes": ["The remaining notes are on the crystal's structure and ground state.", "r²SCAN puts the magnetic metals Cr, Fe and Co too low in energy beside many of their compounds, so one that has been made can seem unstable, most of all where that element is among its competing phases.", "r²SCAN can give a metal moments that are too large, or that the real one lacks, and can choose the wrong order."], "values": {"log_moment_slope_with_log_volume": 0.17, "hydrostatic_bulk_modulus_GPa": 196}, "structure": {"cell": {"a": 5.736}, "sites": [["Mn", "4a", 0, 0, 0], ["Co", "8c", 0.25, 0.25, 0.25], ["As", "4b", 0.5, 0.5, 0.5]], "relaxed_in": "r²SCAN", "starting_structure": "a calculated one from the Alexandria database"}, "ground_state": {"method": "r²SCAN", "program": "dft", "energy_above_hull_meV_per_atom": 60, "magnetic_order": "ferromagnetic"}, "notes_on_the_results": {"notes": ["With 2% less and more volume (steps of 0.02 in ln V), and the shape and atoms relaxed, in the same magnetic order, the pressure changes by +4.10 and −3.74 GPa, which is a bulk modulus of 196 GPa.", "The integral of the spin density's size, which is 1.61 μB per atom, changes by −0.34% when squeezed and by +0.35% when stretched, so d ln m/d ln V is 0.17. The net moment doesn't change."]}, "run_times": {"this_property": ["r²SCAN relaxation in a fixed cell, 3 runs (4 atoms, 16×16×16 k-mesh, spin-polarised, 1 step): 7 to 14 s each on 16 vCPUs (Intel Xeon), summing to 34 s."]}}